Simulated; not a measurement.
{"formula": "Sc2PdAgGa4", "space_group": "Amm2", "property": "relaxed structure and formation energy", "method": {"name": "r²SCAN", "program": "dft", "known_error": "On alloys and other crystals with few anions or none in our tests, it missed measured formation enthalpies by 0.05 eV per atom and volumes by 1.5% on average. Its competing phases and elements may have used any of our builds. Put on one zero, their energies agreed within 0.13 meV per atom in nine of ten, but about one magnetic run in fifty ended in another state."}, "notes": ["A learned potential took the relaxation's first steps, and DFT finished it. No distortion of lower symmetry was looked for, except any that an order of spins or orbitals brings, so the crystal may be unstable against one.", "The hull is built from a list of measured and predicted phases of these elements, in the same method. Most of those were relaxed by a learned potential and then loosely by DFT, which in a few left the potential's cell as it was.", "In our tests the cohesive energies of 22 transition metals missed by 0.4 eV per atom on average, and a compound carries its elements' errors in proportion.", "The states at the Fermi level are averaged over about 0.1 eV.", "A label such as Sc1 counts that element's sites, in the structure's order.", "The formation energy is relative to hcp Sc (ferromagnetic in r²SCAN, unlike the real metal; the moments lower that metal by about 40 meV per Sc atom), fcc Pd (ferromagnetic in r²SCAN, unlike the real metal; the moments lower that metal by about 10 meV per Pd atom), fcc Ag and α-Ga.", "Our list of phases has no other structure of this formula, so none was compared."], "structure": {"cell": {"a": 6.416, "b": 4.303, "c": 9.947}, "sites": [["Sc", "2a", 0, 0, 0], ["Sc", "2b", 0.5, 0, 0.1692], ["Pd", "2a", 0, 0, 0.2857], ["Ag", "2b", 0.5, 0, 0.8805], ["Ga", "4c", 0.1976, 0, 0.7057], ["Ga", "4c", 0.2949, 0, 0.4597]], "relaxed_in": "r²SCAN", "before_relaxation": {"source": "a calculated one from the Open Quantum Materials Database", "space_group": "Amm2", "cell": {"a": 6.514, "b": 4.294, "c": 9.99}, "sites": [["Sc", "2a", 0, 0, 0], ["Sc", "2b", 0.5, 0, 0.1613], ["Pd", "2a", 0, 0, 0.2844], ["Ag", "2b", 0.5, 0, 0.8758], ["Ga", "4c", 0.1976, 0, 0.7039], ["Ga", "4c", 0.2934, 0, 0.4555]]}}, "values": {"formation_energy_eV_per_atom": -0.602, "energy_above_hull_meV_per_atom": 48, "cohesive_energy_eV_per_atom": 3.9, "band_gap_eV": 0.0, "states_at_fermi_level_per_eV_per_atom": 0.28, "unenhanced_sommerfeld_coefficient_mJ_per_K2_per_mol_of_atoms": 0.65, "density_g_per_cm3": 7.05, "volume_Å3_per_atom": 17.16, "magnetic_order": "none", "dimensions_of_bonding": 3, "is_polar": true, "nearest_neighbours_Å": {"Ga–Ga": 2.53, "Pd–Ga": 2.56, "Ag–Ga": 2.6, "Sc–Pd": 2.84, "Sc–Ag": 2.87}, "neighbours": {"Sc1": "3 Pd (1 at 2.84 and 2 at 3.03 Å), 10 Ga (4 at 2.89, 2 at 3.19 and 4 at 3.23 Å), 2 Ag at 3.42 Å and 2 Sc at 3.62 Å", "Sc2": "3 Ag (1 at 2.87 and 2 at 3.01 Å), 10 Ga (4 at 2.92, 2 at 3.17 and 4 at 3.27 Å), 2 Pd at 3.41 Å and 2 Sc at 3.62 Å", "Pd": "6 Ga (2 at 2.56 and 4 at 2.62 Å) and 3 Sc (1 at 2.84 and 2 at 3.03 Å)", "Ag": "6 Ga (2 at 2.60 and 4 at 2.64 Å) and 5 Sc (1 at 2.87, 2 at 3.01 and 2 at 3.42 Å)", "Ga1": "2 Ga at 2.53 and 2.54 Å, 1 Ag at 2.60 Å, 2 Pd at 2.62 Å and 5 Sc (2 at 2.92, 1 at 3.19 and 2 at 3.23 Å)", "Ga2": "2 Ga at 2.53 and 2.63 Å, 1 Pd at 2.56 Å, 2 Ag at 2.64 Å and 5 Sc (2 at 2.89, 1 at 3.17 and 2 at 3.27 Å)"}, "shortest_distances_of_other_pairs_Å": {"Pd–Ag": 3.98}, "lowest_mixture_of_other_formulas": [{"formula": "Sc3PdGa5", "space_group": "P-62m", "share_of_atoms": 0.703, "formation_energy_eV_per_atom": -0.79, "structure_is_by_analogy": true}, {"formula": "Ag", "share_of_atoms": 0.125}, {"formula": "ScPdGa5", "space_group": "P4/mmm", "share_of_atoms": 0.109, "formation_energy_eV_per_atom": -0.491, "structure_is_by_analogy": true}, {"formula": "PdGa", "space_group": "P2_13", "share_of_atoms": 0.062, "formation_energy_eV_per_atom": -0.656, "structure_is_from": "the Materials Project"}], "energy_above_that_mixture_meV_per_atom": 48}, "notes_on_the_results": {"notes": ["No lower state came from starting with parallel or opposed spins."]}, "run_times": {"relaxation_and_ground_state": ["The learned potential PET-MAD, first guess at the structure, which DFT may not use (8 atoms): 8 s on 4 vCPUs (AMD EPYC).", "r²SCAN single point, 8 runs (8 atoms): from 12 s (240 k-points, light settings) to 26 s (600 k-points) on 4 vCPUs (AMD EPYC), summing to 2.7 min.", "r²SCAN single point, 4 runs (16 atoms, spin-polarised, light settings): from 15 s (120 k-points) to 33 s (160 k-points) on 16 vCPUs (AMD EPYC), summing to 91 s.", "r²SCAN relaxation (8 atoms, 300 k-points, 5 steps): 11 s on 16 vCPUs (AMD EPYC).", "r²SCAN single point with band energies (8 atoms, 320 k-points, bands at 261 k-points): 17 s on 16 vCPUs (AMD EPYC).", "Together these used 43 vCPU-minutes."]}}